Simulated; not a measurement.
{"formula": "WMoSe4", "space_group": "Cmm2", "property": "point defect", "of": {"defect": "Mo on W's site"}, "method": {"name": "r²SCAN+rVV10 supercell at one k-point, searched from several starting structures in PBEsol, corrected for its size, and set against HSE06's band edges", "program": "VASP 6.6.1, with our DFT code for the band edges and the permittivity, and pydefect 0.10.1 for the correction", "known_error": "This sort of defect wasn't checked systematically, but donors' levels deeper than 0.1 eV were 0.4 eV from measured ones on average, and anion vacancies' 0.6 eV; formation energies were 0.5 eV off for Schottky and Frenkel pairs, nearly all in halides, and a like calculation of neutral oxygen vacancies was 0.8 eV off."}, "notes": ["Charges from +2 to −2 were calculated, in a supercell of 48 atoms whose images lie 10.1 Å apart. There, at one mean-value k-point, away from Γ, VASP relaxed 13 defect structures with PBEsol, and then, with r²SCAN+rVV10, the best at each charge that the defect held. A relaxation stops, often at its first step in the second functional, once it is predicted to gain under 4 meV more in the first or 8 meV in the second, and that gain is counted. One that runs out of steps may have up to 50 meV left. The size correction (after Kumagai and Oba) uses a static permittivity of 6.2 to 15.4 by axis.", "Where Mo has a partly filled d or f shell, its levels are less sure, since r²SCAN misplaces such a shell."], "caution": "Some of these results are doubtful; see the notes after them.", "structure": {"cell": {"a": 3.311, "b": 13.329, "c": 5.713}, "sites": [["W", "2a", 0, 0, 0], ["Mo", "2b", 0, 0.5, 0.4978], ["Se", "4e", 0, 0.1247, 0.3323], ["Se", "4e", 0, 0.3756, 0.8327]], "relaxed_in": "r²SCAN+rVV10", "starting_structure": "a calculated one from the Open Quantum Materials Database"}, "values": {"host_band_gap_eV": 1.5, "stable_charges": [0], "transition_levels": [], "formation_energy_with_fermi_level_at_valence_band_top_eV": {"0": -0.03, "-2": 3.75}, "formation_energy_with_fermi_level_in_mid_gap_eV": -0.03, "growth_for_these_energies": {"favours_the_defect": "most", "chemical_potentials_from_elements_at_0_K_eV": {"Mo": -0.41, "W": 0.0}, "in_equilibrium_with": ["the phases into which the crystal would decompose, in its place", "solid MoSe₂ from the Materials Project"]}}, "ground_state": {"method": "r²SCAN+rVV10", "program": "our DFT code", "energy_above_hull_meV_per_atom": 6, "magnetic_order": "none"}, "notes_on_the_results": {"notes": ["Aligned by the mean electrostatic potential, HSE06's valence-band top lies 0.20 eV below r²SCAN+rVV10's, and its conduction-band bottom 0.21 eV above r²SCAN+rVV10's, whose gap is 1.08 eV with the supercell's settings. These values leave out spin–orbit coupling, which narrows the ground state's gap by 0.04 eV. Unless it is said below, a deep level stays put while those edges move, so its depth changes by that edge's shift.", "The defect is neutral at every Fermi level, with no level in the gap. No negative state was found to be stable in the gap (though the crossing (0/−2) lies only 0.39 eV inside the conduction band).", "At a charge of 0, it has 6 Se at 2.53 Å, where W had 6 Se at 2.53 Å.", "These energies put the crystal 6 meV per atom above its competing phases of other formulas, which is within the functional's error, so it is taken as level with them, which narrows the chemical potentials' range or fixes them.", "When neutral it costs about nothing, so it mixes freely with the host.", "At a charge of −2, where it isn't stable, the last carriers may be the band's own, which only so small a cell holds near the defect. An electron that might trap itself beside it wasn't sought. Only the nearest neighbours are listed, so longer bonds may be left out.", "The remaining notes are on the crystal's structure and ground state.", "Another structure of this formula, one from the Materials Project in space group P-6m2, lies 5 meV per atom below the crystal.", "At its size, the gap in r²SCAN+rVV10 is typically 20 to 40% too narrow, by our tests, and can be under half the real one."]}, "run_times": {"this_property": ["Our DFT code, r²SCAN single point, 2 runs (6 atoms): 8 s (80 k-points) and 12 s (360 k-points) on 4 vCPUs (AMD EPYC).", "Our DFT code, r²SCAN single point with band energies, 4 runs (6 atoms): from 9 s (80 k-points, bands at 10 k-points) to 15 s (80 k-points, bands at 100 k-points) on 4 vCPUs (AMD EPYC), summing to 47 s.", "Our DFT code, HSE06 single point with band energies (6 atoms, 144 k-points, bands at 4 k-points): 81 s on 16 vCPUs (AMD EPYC).", "Our DFT code, r²SCAN DFPT Γ-point phonons, permittivity and Born charges with their ground state (6 atoms, 144 k-points, further k-points of its own for the field's response): 37 s on 16 vCPUs (AMD EPYC).", "pydefect, finite-size charge corrections, 13 runs: 2 to 3 s each on 4 vCPUs, summing to 27 s.", "Its runs, timed or not, include those on the perfect crystal, and any on an element, but not those behind its hull of competing phases."]}}